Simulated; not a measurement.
{"formula": "C4H15NO12Si5", "space_group": "P2_1", "property": "spin–orbit splittings at the band edges", "method": {"name": "r²SCAN with spin–orbit coupling", "program": "dft", "known_error": "In our tests on 11 semiconductors with no atom heavier than tellurium, r²SCAN's split-off energies were typically 5% under the measured ones (in Carrier and Wei, arXiv:cond-mat/0403409), while its gaps are usually too narrow, and its spin splittings have had only one test against measurement (Sakano et al., arXiv:1205.3005)."}, "notes": ["The bands, and so the gap, were made self-consistent with spin–orbit coupling, with no atom moved.", "Coordinates of k are in the reciprocal axes of the conventional cell.", "The remaining notes are on the crystal's structure and ground state.", "The gap in r²SCAN+rVV10 is typically 20 to 30% too narrow, by our tests."], "caution": "The crystal's structure or ground state is in some doubt; see the notes after the results.", "values": {"r²SCAN_gap_without_the_coupling_eV": 6.16, "r²SCAN_gap_with_the_coupling_eV": 6.15, "valence_top_at": "near k = (0.17, 0, 0)", "conduction_bottom_at": "Γ", "valence_spin_splitting_meV": 10, "valence_spin_splitting_coefficient_α_eV_Å": 0.06, "conduction_spin_splitting_meV": 0, "conduction_spin_splitting_coefficient_α_eV_Å": "under 0.05"}, "structure": {"cell": {"a": 8.563, "b": 9.174, "c": 8.865, "beta": 93.79}, "sites": [["N", "2a", 0.2411, -0.0086, 0.2279], ["H", "2a", -0.0041, 0.9689, 0.2145], ["H", "2a", 0.0735, 1.0465, 0.0514], ["H", "2a", 0.1406, 0.145, 0.3701], ["H", "2a", 0.0947, 0.8548, 0.0884], ["H", "2a", 0.2206, 0.2186, 0.205], ["H", "2a", 0.166, 0.5172, 0.1448], ["H", "2a", 0.1635, 0.8826, 0.4181], ["H", "2a", 0.2767, 0.3483, 0.9796], ["H", "2a", 0.2837, 0.6018, 0.9614], ["H", "2a", 0.3546, 0.0687, 0.0414], ["H", "2a", 0.3482, 0.159, 0.3611], ["H", "2a", 0.2683, 0.7727, 0.2934], ["H", "2a", 0.373, 0.8763, 0.0745], ["H", "2a", 0.372, -0.1007, 0.4153], ["H", "2a", 0.4821, 0.0017, 0.1939], ["Si", "2a", 0.0278, 1.0074, 0.6791], ["Si", "2a", 0.2667, 0.7601, 0.7464], ["Si", "2a", 0.2695, 0.5031, 0.5288], ["Si", "2a", 0.2888, 0.2319, 0.7511], ["Si", "2a", 0.456, 0.4948, 0.2281], ["C", "2a", 0.09, 0.9632, 0.1382], ["C", "2a", 0.2372, 0.1399, 0.2966], ["C", "2a", 0.2631, 0.8784, 0.3483], ["C", "2a", 0.3731, -0.0162, 0.1263], ["O", "2a", 0.0638, 0.5551, 0.1782], ["O", "2a", 0.0845, 0.5031, 0.477], ["O", "2a", 0.1087, 0.8478, 0.6912], ["O", "2a", 0.1637, 0.1273, 0.6585], ["O", "2a", 0.2301, 0.2672, 0.9156], ["O", "2a", 0.2246, 0.6716, 0.893], ["O", "2a", 0.3314, 0.4819, 0.0881], ["O", "2a", 0.3165, 0.6575, 0.607], ["O", "2a", 0.3078, 0.378, 0.6524], ["O", "2a", 0.3742, 0.4744, 0.3882], ["O", "2a", 0.4098, 0.8714, 0.7789], ["O", "2a", 0.4589, 0.1538, 0.7636]], "relaxed_in": "r²SCAN+rVV10", "starting_structure": "a calculated one from the Open Quantum Materials Database"}, "ground_state": {"method": "r²SCAN+rVV10", "program": "dft", "energy_above_hull_meV_per_atom": 57, "magnetic_order": "none"}, "notes_on_the_results": {"notes": ["Without the coupling, neither edge is a threefold level that lies clear of the other bands, so no split-off energy is given.", "Spins at the valence edge: the band's two branches lie 9.5 meV apart. The edge lies 0.123 Å⁻¹ from Γ, where time reversal makes them meet, and 7.9 meV higher than the band there. Near Γ they part by 2αk, with a linear coefficient α of 0.06 eV Å roughly along [1 0 0] and next to nothing across it. The spins keep mostly to one axis, roughly along [1 0 1]. Their component along it makes up 100% of their squared length, with each direction of k weighted by its splitting squared. Rashba's pattern makes up 22% of the spins' squared length, with the same weights.", "Spins at the conduction edge: the band's two branches lie within 1 meV of each other. Near Γ they have no splitting that is linear in k, or one with a coefficient under 0.05 eV Å.", "The remaining notes are on the crystal's structure and ground state.", "The crystal's relaxation moved far from the starting structure."]}, "run_times": {"this_property": ["r²SCAN single point, 2 runs (74 atoms): 14 s (16 k-points) and 31 s (60 k-points) on 16 vCPUs (AMD EPYC).", "r²SCAN single point with band energies, 2 runs (74 atoms, 16 k-points): 18 s (bands at 6 k-points) and 52 s (bands at 68 k-points) on 16 vCPUs (AMD EPYC).", "r²SCAN+SOC single point with band energies (74 atoms, 16 k-points, with a search for the band edges over many further k-points): 3.3 min on 16 vCPUs (AMD EPYC).", "Together these used 83 vCPU-minutes."]}}